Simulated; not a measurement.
{"formula": "Ba4SrMg5", "space_group": "P4/mmm", "property": "electric field gradients and quadrupole couplings", "method": {"name": "r²SCAN", "program": "dft", "known_error": "In our tests on 74 crystals, 83 quadrupole couplings of various elements lay typically 10% from the measured ones, and within 25% four times in five, though small ones can be far off."}, "notes": ["The gradients are for atoms at rest. Vzz is the tensor's principal value of largest size. A coupling is the size of eQVzz/h, for the isotope's tabulated quadrupole moment Q (Stone, IAEA, INDC(NDS)-0833, 2021). A site's number counts its element's sites in the structure's order."], "caution": "Some of these results are doubtful; see the notes after them.", "structure": {"cell": {"a": 4.34, "c": 21.747}, "sites": [["Ba", "2g", 0, 0, 0.194], ["Ba", "2g", 0, 0, 0.3982], ["Sr", "1a", 0, 0, 0], ["Mg", "1d", 0.5, 0.5, 0.5], ["Mg", "2h", 0.5, 0.5, 0.0896], ["Mg", "2h", 0.5, 0.5, 0.2962]], "relaxed_in": "r²SCAN", "starting_structure": "a calculated one from the Alexandria database"}, "values": {"sites": {"Ba1": {"Vzz_1e21_V_per_m2": -0.91, "asymmetry": 0.0, "isotope": "137Ba", "quadrupole_coupling_size_MHz": 5.21, "highest_NQR_line_MHz": 2.6}, "Ba2": {"Vzz_1e21_V_per_m2": -0.85, "asymmetry": 0.0, "isotope": "137Ba", "quadrupole_coupling_size_MHz": 4.84, "highest_NQR_line_MHz": 2.42}, "Sr": {"Vzz_1e21_V_per_m2": 1.84, "asymmetry": 0.0, "isotope": "87Sr", "quadrupole_coupling_size_MHz": 13.5, "highest_NQR_line_MHz": 2.26}, "Mg1": {"Vzz_1e21_V_per_m2": 0.0}, "Mg2": {"Vzz_1e21_V_per_m2": -0.03}, "Mg3": {"Vzz_1e21_V_per_m2": 0.02}}}, "ground_state": {"method": "r²SCAN", "program": "dft", "energy_above_hull_meV_per_atom": 31, "magnetic_order": "none"}, "notes_on_the_results": {"notes": ["At Mg1, Vzz is under 0.005 in size, and is counted as zero.", "At Ba1, Ba2 and Sr, a coarser mesh of k-points may change the gradient by up to a quarter, or by 0.04 × 10²¹ V/m² where it is small.", "At Mg2 the asymmetry comes out as 0.00, with Vzz along c (towards a neighbouring Mg), and 25Mg's coupling and highest NQR line as 0.123 and 0.037 MHz. Only Vzz is given as a value, and it shows only that the gradient is near zero, since in a metal so small a one may be mostly the k-mesh's noise.", "At Mg3 the asymmetry comes out as 0.00, with Vzz along c, and 25Mg's coupling and highest NQR line as 0.081 and 0.024 MHz. Only Vzz is given as a value, and it shows only that the gradient is near zero, since in a metal so small a one may be mostly the k-mesh's noise."]}, "run_times": {"this_property": ["r²SCAN single point with electric field gradients, 2 runs (10 atoms): 8 s (484 k-points) and 16 s (968 k-points) on 16 vCPUs (AMD EPYC)."]}}